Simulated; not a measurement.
{"formula": "C9H13ClO4", "space_group": "P2_1", "property": "effective masses", "method": {"name": "r²SCAN+rVV10 without spin–orbit coupling or phonons, as the bare bands' conductivity masses, averaged over each edge's carriers at 300 K", "program": "The DFT code and BoltzTraP2 26.3.1"}, "notes": ["A carrier's mass is the harmonic mean over directions.", "The distance to the next band is the least at one k-point, among the states within 0.1 eV of the edge.", "A density-of-states mass gives the effective density of states at 300 K, and can lie under the conductivity mass where a band isn't parabolic.", "Values are capped at 50 mₑ. A heavier mass is only rough, and the interpolation's noise can make it far too light.", "Coordinates of k are in the reciprocal axes of the conventional cell.", "The remaining notes are on the crystal's structure and ground state.", "In a crystal of molecules, the gap in r²SCAN+rVV10 was typically 35 to 45% narrower than by G₀W₀ in our tests."], "caution": "Some of these results are doubtful; see the notes after them.", "values": {"electron_mass_mₑ": 5.4, "electron_masses_by_direction_mₑ": {"along b": 2.2, "at 16° from the normal to the bc plane": 14, "at 16° from c": 38}, "electron_density_of_states_mass_mₑ": 5.2, "effective_density_of_conduction_states_at_300_K_per_cm3": 3e+20, "conduction_bottom_at": "zone-boundary point k = (0.5, 0, −0.5)", "distance_to_the_next_conduction_band_eV": 0.01, "hole_mass_mₑ": 31, "hole_masses_by_direction_mₑ": {"along b": 17, "along c": 27, "normal to the bc plane": "over 50"}, "hole_density_of_states_mass_mₑ": 23, "effective_density_of_valence_states_at_300_K_per_cm3": 2.8e+21, "valence_top_at": "zone-boundary point k = (0, 0, 0.5)", "distance_to_the_next_valence_band_eV": 0.0}, "structure": {"cell": {"a": 9.318, "b": 4.566, "c": 11.52, "beta": 93.87}, "sites": [["C", "2a", 0.0732, 0, 0.2375], ["C", "2a", 0.0792, 0.3804, 0.7921], ["C", "2a", 0.124, 0.932, 0.3638], ["C", "2a", 0.197, 0.5798, 0.7635], ["C", "2a", 0.2095, 0.5141, 0.9576], ["C", "2a", 0.2725, 0.0659, 0.3908], ["C", "2a", 0.2715, 0.6665, 0.8608], ["C", "2a", 0.384, 0.9595, 0.3111], ["C", "2a", 0.3936, 0.8731, 0.8797], ["H", "2a", -0.001, 0.8753, 0.4918], ["H", "2a", 0.0875, 0.161, 0.7551], ["H", "2a", 0.1382, 0.3521, 0.154], ["H", "2a", 0.1317, 0.6935, 0.3721], ["H", "2a", 0.1432, 0.8825, 0.1808], ["H", "2a", 0.2123, 0.6454, 0.6752], ["H", "2a", 0.2644, 0.3039, 0.39], ["H", "2a", 0.3606, 0.048, 0.2238], ["H", "2a", 0.3708, 1.0316, 0.9471], ["H", "2a", 0.3837, 0.7207, 0.3054], ["H", "2a", 0.4142, 0.9912, 0.8003], ["H", "2a", 0.4911, 0.0307, 0.3428], ["H", "2a", 0.4923, 0.7606, 0.9106], ["O", "2a", 0.0226, 0.0388, 0.4409], ["O", "2a", 0.0775, 0.3042, 0.2177], ["O", "2a", 0.098, 0.3476, 0.9175], ["O", "2a", 0.2495, 0.5191, 0.061], ["Cl", "2a", 0.332, 0.9809, 0.5406]], "relaxed_in": "r²SCAN+rVV10", "starting_structure": "a measured one from the Crystallography Open Database"}, "ground_state": {"method": "r²SCAN+rVV10", "program": "dft", "energy_above_hull_meV_per_atom": 193, "magnetic_order": "none"}, "notes_on_the_results": {"notes": ["Holes, whose edge lies at the zone-boundary point k = (0, 0, 0.5): 17.4 mₑ along b, 27.4 along c and 410 normal to the bc plane, with a harmonic mean of 31.2. Their density-of-states mass, with all bands and valleys, is 23.4 mₑ. At the edge's own wavevector, the next band lies 0.15 eV lower. Among the states within 0.1 eV of the edge, that vertical distance falls to zero.", "HSE06 puts the valence top at zone-boundary point k = (0, 0.5, 0.5), so the holes' masses may differ from these.", "The remaining notes are on the crystal's structure and ground state.", "Its volume ends 8% smaller than in the measured structure from which it began. The calculation leaves out thermal and zero-point expansion."], "on_the_method": {"known_error": "We have no test on crystals of molecules or on bands as narrow as its electrons' and holes', whose masses depend strongly on the functional, and whose real carriers often hop as small polarons."}}, "run_times": {"this_property": ["r²SCAN+rVV10 single point with band energies, 4 runs (54 atoms, 24 k-points): from 15 s (bands at 39 k-points) to 68 s (bands at 320 k-points) on 16 vCPUs (AMD EPYC), summing to 3.1 min.", "BoltzTraP2, band interpolation and Boltzmann transport (54 atoms, 6 bands, 184 irreducible k-points): 3 s on 4 vCPUs (AMD EPYC).", "Together these used 50 vCPU-minutes."]}}